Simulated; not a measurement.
{"formula": "Y6Ge2As3Se", "space_group": "C2/m", "property": "electric field gradients and quadrupole couplings", "method": {"name": "r²SCAN", "program": "dft", "known_error": "In our tests on 74 crystals, 83 quadrupole couplings of various elements lay typically 10% from the measured ones, and within 25% four times in five, though small ones can be far off."}, "caution": "Some of these results are doubtful; see the notes after them.", "structure": {"cell": {"a": 18.057, "b": 4.069, "c": 8.352, "beta": 103.49}, "sites": [["Y", "4i", 0.1669, 0, 0.0864], ["Y", "4i", 0.1688, 0, 0.5834], ["Y", "4i", 0.4987, 0, 0.242], ["Ge", "4i", 0.334, 0, 0.1682], ["As", "2a", 0, 0, 0], ["As", "4i", 0.3358, 0, 0.6651], ["Se", "2c", 0, 0, 0.5]], "relaxed_in": "r²SCAN", "starting_structure": "a calculated one from the Alexandria database"}, "values": {"sites": null}, "ground_state": {"method": "r²SCAN", "program": "dft", "energy_above_hull_meV_per_atom": 47, "magnetic_order": "none"}, "notes_on_the_results": {"notes": ["The gradients are for atoms at rest. Vzz is the tensor's principal value of largest size, in 10²¹ V/m², and η its asymmetry. C_Q is the size of eQVzz/h, for ⁷⁵As, which has spin 3/2 and Q = +311 mb (Stone, IAEA, INDC(NDS)-0833, 2021). A site's number counts its element's sites in the structure's order. None is given as a value, since a gradient at As didn't settle.", "At As1, Vzz = −1.27 along b and η = 0.62, so ⁷⁵As has C_Q = 9.51 MHz and its NQR line at 5.05 MHz. A coarser mesh of k-points changes it by 7%.", "The gradient at As2 didn't settle, since its Vzz of about +0.29 changes by 0.15 on a coarser mesh of k-points.", "By Löwdin's projections, As1's p orbital along the axis of Vzz holds 1.36 electrons, and the two across it 1.35 each on average. These counts move charge from anions to cations, so they compare only between sites with like neighbours, and to about 0.03 electron. In our tests an imbalance of under 0.2 electron followed the gradient poorly.", "Vzz at other sites: Y1 +0.42, Y2 +4.20, Y3 −4.60, Ge +7.29, Se −1.59.", "At another element's site that isn't called unsure, a coarser mesh of k-points may change the gradient by up to a quarter, or by 0.04 × 10²¹ V/m² where it is small."]}, "run_times": {"this_property": ["r²SCAN single point with electric field gradients, 2 runs (12 atoms): 18 s (288 k-points) and 28 s (648 k-points) on 16 vCPUs (AMD EPYC).", "r²SCAN single point (12 atoms, 288 k-points): 19 s on 16 vCPUs (AMD EPYC).", "Together these used 17 vCPU-minutes."]}}